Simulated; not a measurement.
{"formula": "LiTi2O4", "space_group": "Fd-3m", "property": "the optical frequencies, with the atoms that move in each", "method": {"name": "lattice dynamics at Γ, starting from the crystal as relaxed in optB86b-vdW", "program": "VASP 6.6.1", "run_in": "optB86b-vdW", "as_run": ["VASP calculated the vibrations at Γ from displacements in optB86b-vdW, for the relaxed crystal."], "in_general": "The harmonic frequencies at the zone centre of the primitive cell are calculated in the ground state's own method and magnetic order, for a metal or an insulator. They leave out the longitudinal shift, anharmonicity and the rest of the zone, so they can't show that a crystal is stable. Against 15 or more crystals' measurements, r²SCAN's and HSE06's highest frequency was typically 2 or 3% off, more if soft. Our DFT code gives the force constants, or VASP the forces on displaced atoms, from which our own scripts take them. The scripts impose the crystal's symmetry and the acoustic sum rule, and find the modes."}, "notes": ["VASP calculated the vibrations at Γ from displacements in optB86b-vdW, for the relaxed crystal."], "values": {"lowest_optical_vibration_at_Γ_in_cm⁻¹": 117, "highest_vibration_at_Γ_without_the_longitudinal_shift_in_cm⁻¹": 626}, "structure": {"origin_choice": 2, "cell": {"a": 8.386}, "sites": [["Li", "8a", 0.125, 0.125, 0.125], ["Ti", "16d", 0.5, 0.5, 0.5], ["O", "32e", 0.262, 0.262, 0.262]], "relaxed_in": "optB86b-vdW", "starting_structure": "a measured one from the Crystallography Open Database"}, "notes_on_the_results": {"notes": ["Optical vibrations at Γ in cm⁻¹, each with the element that has the largest share of its kinetic energy: 117 (×3, 89% Ti), 206 (×2, 100% Ti), 277 (×3, 64% Ti), 365 (×3, 89% O), 367 (×3, 83% Li), 367 (×2, 100% O), 383 (×3, 46% Li), 400 (×3, 100% O), 423 (×3, 52% O), 469 (×2, 100% O), 473 (×3, 83% O), 499 (78% Ti), 534 (×3, 100% O), 563 (×3, 60% O), 593 (78% O), 626 (100% O).", "Each element's frequency in cm⁻¹, if one of its atoms moved in every primitive cell, all in step, with the other atoms held, as a root mean square over sites and directions: Li 377, Ti 310 and O 447. The root mean square of all the frequencies at Γ, with the three acoustic ones as zero, is 402 cm⁻¹."]}, "run_times": {"this_calculation": ["VASP, optB86b-vdW forces in one displaced cell for Γ phonons, 4 runs (14 atoms, 9×9×9 k-mesh): 5.5 to 7.8 min each on 16 vCPUs, summing to 26 min."]}}